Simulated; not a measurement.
{"formula": "Ba3CaSn2O9", "space_group": "P-3m1", "property": "band gap", "method": {"name": "HSE06, without phonons or spin–orbit coupling", "program": "dft", "known_error": "In our tests HSE06 and r²SCAN disagreed on which magnets are half-metals, as on Co₂MnSi and Co₂FeSi, and we have no test of one spin's gap against measurement."}, "notes": ["HSE06 exaggerates a metal's splitting of the spins, and can make a half-metal of one that really has no such gap, or no moments.", "The calculation keeps the crystal's symmetry, so it could miss a gap that needs orbitals or charges to order, or atoms to pair.", "The remaining notes are on the crystal's structure and ground state.", "r²SCAN can give a metal moments that are too large, or that the real one lacks, and can choose the wrong order."], "caution": "The crystal's structure or ground state is in some doubt; see the notes after the results.", "values": {"band_gap_eV": 0.0, "gap_of_one_spin_eV": 4.87}, "structure": {"cell": {"a": 5.927, "c": 7.493}, "sites": [["Ba", "1a", 0, 0, 0], ["Ba", "2d", "1/3", "2/3", 0.3359], ["Ca", "1b", 0, 0, 0.5], ["Sn", "2d", "1/3", "2/3", 0.8449], ["O", "3e", 0.5, 0, 0], ["O", "6i", 0.1749, 0.8251, 0.6812]], "relaxed_in": "r²SCAN", "starting_structure": "a calculated one from the Alexandria database"}, "ground_state": {"method": "r²SCAN", "program": "dft", "energy_above_hull_meV_per_atom": 115, "band_gap_eV": 0.0, "band_gap_with_spin_orbit_eV": 0.0, "magnetic_order": "ferromagnetic", "kind_of_order_is_decided_in_this_method": false}, "notes_on_the_results": {"notes": ["It is a half-metal in HSE06: the majority spin has a gap of 4.87 eV, with the Fermi level about 0.9 eV above the gap's lower edge.", "In r²SCAN it is a half-metal too.", "The remaining notes are on the crystal's structure and ground state.", "The magnetic order is undecided, since the lowest states are too close to rank with confidence.", "The ground state's Fermi level lies about 0.3 eV below a gap of about 3.3 eV, with 2 holes between them for every 15 atoms. The crystal's carriers and moments are those of holes in its anions' p bands. A functional without exact exchange spreads such holes too far, and so can a hybrid on the same symmetric structure. A real crystal would probably trap them, on single anions or in bonds between two, and not be a magnetic metal."]}, "run_times": {"this_property": ["HSE06 single point with band energies (15 atoms, 100 k-points, bands at 8 k-points, spin-polarised): 1.8 min on 16 vCPUs (AMD EPYC)."]}}